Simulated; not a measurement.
{"material": "amorphous Ti₃₀Nb₂₇Zr₂₄Si₁₉ oxide", "family": "optical oxide films and glasses", "design": {"base": "Nb", "second": "Ti", "second_percent": 30, "third": "Zr", "third_percent": 24, "fourth": "Si", "fourth_percent": 19}, "nominal_atomic_percent": {"Nb": 8.61, "O": 68.1, "Si": 6.06, "Ti": 9.57, "Zr": 7.66}, "method": "One cell of this glass, which learned potentials quenched from the melt and DFT then relaxed. One cell's values scatter about the glass's. Springs kept the hot anions from pairing. So fast a quench leaves more disorder than a real glass has, and the composition may really crystallise or unmix. VASP then calculated the cells in r²SCAN+rVV10 at one k-point, without spin. A learned potential proposes how the ions follow a strain or a field, and directions in which it slides are pinned. That can leave one cell's modulus a fifth too high. The moduli are Voigt's averages, an upper bound. Neighbours are counted within 1.32 times the cation's usual distance to its three nearest anions, and their means are over the cations. The mean bond length averages each kind of bond's median. The formation energy is from the elements' crystals and molecules, with no correction. The electrons' responses are plain r²SCAN's. The spectrum is of independent electrons on a finer mesh, with the empty bands raised by HSE06's shift. Tauc's line is fitted where α is 30,000 to 200,000 per cm, and no gap is given where it ends well below the cells' lowest transitions. The index is at 633 nm, from ε∞ in a finite field, with that spectrum's dispersion.", "check_against_measurements": {"summary": "Against measurements on dense films and bulk glasses of oxides and oxynitrides, this method's mean error, and its root-mean-square error in a change, were: density 1% low and 5% (45 cases); Young's modulus 18% low and 21% (29 cases); index 1% high and 3% (34 cases); dielectric constant κ 3% low and 37% (76 cases); Tauc gap 13% low and 23% (31 cases, and 1 with no value). Over amorphous materials of all sorts, they were 1% high and 2% for 50 bond lengths, and 1% high and 13% for 53 coordination numbers. No formation energy or thermal conductivity was compared.", "properties": {"density": {"bar": "met", "least_change_taken_as_resolved": "12%"}, "Young's modulus": {"bar": "missed, with an error in a change of 21% (23% among films), against a bar of 11% and 64% for predicting no change", "least_change_taken_as_resolved": "26%"}, "refractive index": {"bar": "missed, with an error in a change of 4.1% among films, against a bar of 3.5% and 19% for predicting no change", "least_change_taken_as_resolved": "7%"}, "dielectric constant κ": {"bar": "missed, with an error in a change of 37% (45% among films), against a bar of 15% and 90% for predicting no change", "least_change_taken_as_resolved": "57%"}, "Tauc gap": {"bar": "missed, with an error in a change of 23%, against a bar of 9% and 39% for predicting no change", "least_change_taken_as_resolved": "26%"}, "mean bond length": {"bar": "missed, with an error in a change of 2.7% among films, against a bar of 2% and 22% for predicting no change", "least_change_taken_as_resolved": "4%"}, "mean coordination number": {"bar": "missed, with an error in a change of 13% (15% among films), against a bar of 10% and 69% for predicting no change", "least_change_taken_as_resolved": "17%"}}}, "atoms_in_the_cell": {"Nb": 8, "O": 68, "Si": 6, "Ti": 10, "Zr": 8}, "density_g_per_cm3": 4.339, "youngs_modulus_gpa": 115.531, "mean_coordination": 5.5, "mean_bond_length_angstrom": 1.959, "formation_energy_ev_per_atom": -3.206, "static_dielectric_constant": 19.631, "refractive_index": 2.16, "tauc_gap_ev": 4.384, "bulk_modulus_gpa": 97.018, "shear_modulus_gpa": 44.383, "electronic_dielectric_constant": 4.458, "hse06_gap_between_levels_at_gamma_ev": 4.111, "failures": [], "structure_from_the_learned_potential": {"cubic_cell_side_angstrom": 10.724, "positions_angstrom": {"Nb": [[4.279, 6.82, 1.201], [9.238, 4.494, 1.889], [1.978, 6.573, 3.564], [5.098, 8.378, 4.47], [8.538, 2.29, 7.192], [1.76, 8.545, 8.816], [7.911, 8.004, 1.479], [9.786, 4.189, 9.182]], "O": [[10.237, 0.841, 10.315], [5.17, 6.494, 7.484], [5.251, 10.283, 5.5], [0.85, 7.275, 4.903], [10.569, 8.311, 8.255], [9.364, 1.459, 2.543], [4.434, 9.811, 3.246], [3.838, 8.175, 5.806], [1.929, 1.724, 9.592], [6.114, 8.224, 1.987], [4.626, 6.737, 10.123], [5.74, 5.579, 1.53], [6.146, 4.29, 5.951], [7.052, 1.122, 7.319], [9.789, 7.848, 0.231], [1.038, 7.686, 2.227], [1.531, 9.945, 10.019], [2.905, 3.123, 0.832], [9.467, 8.683, 5.943], [2.966, 4.271, 7.534], [10.125, 2.571, 8.271], [5.093, 4.14, 3.526], [4.308, 0.792, 0.337], [1.725, 4.754, 3.528], [7.373, 1.31, 9.944], [0.065, 5.638, 1.147], [6.333, 0.378, 2.139], [8.799, 5.871, 5.819], [7.406, 7.486, 10.286], [1.783, 6.855, 7.534], [6.805, 8.374, 5.545], [7.571, 7.575, 7.778], [5.779, 9.662, 10.311], [0.997, 2.211, 4.419], [1.748, 9.811, 7.175], [4.663, 2.607, 9.095], [3.896, 2.753, 5.359], [6.056, 1.948, 4.551], [1.362, 0.777, 1.412], [3.857, 0.723, 7.819], [3.626, 8.634, 8.441], [8.296, 9.792, 1.008], [9.753, 4.675, 3.696], [5.806, 6.585, 4.447], [3.029, 5.63, 5.38], [8.466, 9.672, 8.804], [2.747, 5.764, 1.355], [3.746, 8.654, 1.0], [3.754, 1.605, 2.778], [5.811, 9.697, 7.813], [8.917, 3.867, 0.037], [8.338, 6.056, 1.728], [8.087, 3.894, 8.062], [9.687, 6.036, 8.551], [2.867, 0.168, 5.278], [0.878, 4.253, 9.87], [9.603, 0.642, 6.656], [7.499, 3.59, 2.51], [3.715, 7.266, 3.259], [8.825, 3.104, 5.478], [8.074, 10.549, 4.577], [8.963, 8.203, 3.052], [0.237, 4.728, 6.118], [0.21, 10.525, 4.076], [0.29, 3.245, 1.775], [5.453, 2.956, 1.206], [1.712, 2.161, 6.85], [1.478, 7.311, 10.276]], "Si": [[1.109, 0.696, 10.532], [4.076, 2.118, 1.28], [9.575, 4.54, 5.273], [5.334, 3.38, 4.93], [0.451, 7.202, 0.803], [5.96, 4.14, 2.173]], "Ti": [[3.376, 5.992, 7.082], [8.916, 7.741, 9.14], [5.002, 9.943, 1.277], [3.046, 2.412, 8.34], [0.397, 1.529, 2.777], [1.542, 4.275, 0.857], [4.28, 0.698, 4.296], [8.608, 0.092, 10.262], [9.501, 9.404, 4.28], [3.785, 9.893, 6.805]], "Zr": [[6.742, 6.26, 6.138], [0.862, 0.574, 5.992], [10.602, 6.964, 6.643], [2.073, 3.709, 5.454], [5.568, 0.775, 9.146], [5.76, 7.97, 8.977], [7.64, 9.831, 6.72], [7.497, 1.341, 3.242]]}}, "structure_relaxed_by_dft": {"cubic_cell_side_angstrom": 10.708, "positions_angstrom": {"Nb": [[4.28, 6.829, 1.204], [9.23, 4.469, 1.874], [1.982, 6.543, 3.547], [5.104, 8.359, 4.447], [8.508, 2.278, 7.185], [1.751, 8.53, 8.803], [7.888, 7.981, 1.475], [9.792, 4.172, 9.164]], "O": [[10.217, 0.842, 10.323], [5.165, 6.491, 7.46], [5.274, 10.286, 5.487], [0.852, 7.242, 4.889], [10.542, 8.299, 8.246], [9.358, 1.471, 2.528], [4.419, 9.8, 3.244], [3.841, 8.179, 5.784], [1.918, 1.729, 9.59], [6.078, 8.215, 1.999], [4.594, 6.72, 10.107], [5.752, 5.596, 1.54], [6.158, 4.277, 5.948], [7.013, 1.112, 7.315], [9.762, 7.84, 0.236], [1.029, 7.687, 2.234], [1.533, 9.929, 10.011], [2.905, 3.126, 0.827], [9.46, 8.68, 5.928], [2.956, 4.273, 7.535], [10.126, 2.571, 8.241], [5.081, 4.13, 3.522], [4.297, 0.801, 0.338], [1.738, 4.721, 3.521], [7.367, 1.325, 9.921], [0.07, 5.629, 1.158], [6.315, 0.387, 2.129], [8.79, 5.86, 5.806], [7.378, 7.482, 10.269], [1.771, 6.851, 7.511], [6.799, 8.361, 5.517], [7.56, 7.561, 7.759], [5.759, 9.657, 10.288], [0.992, 2.21, 4.419], [1.743, 9.779, 7.169], [4.653, 2.608, 9.078], [3.899, 2.746, 5.369], [6.057, 1.945, 4.543], [1.387, 0.776, 1.424], [3.839, 0.718, 7.816], [3.624, 8.597, 8.424], [8.268, 9.775, 1.025], [9.75, 4.665, 3.683], [5.809, 6.561, 4.419], [3.021, 5.632, 5.378], [8.428, 9.665, 8.794], [2.743, 5.771, 1.385], [3.724, 8.653, 0.994], [3.76, 1.621, 2.784], [5.766, 9.666, 7.778], [8.928, 3.817, 0.038], [8.328, 6.033, 1.69], [8.08, 3.88, 8.063], [9.666, 6.023, 8.536], [2.872, 0.161, 5.279], [0.898, 4.263, 9.849], [9.571, 0.635, 6.665], [7.492, 3.59, 2.518], [3.714, 7.252, 3.26], [8.806, 3.088, 5.464], [8.071, 10.535, 4.562], [8.926, 8.162, 3.056], [0.238, 4.709, 6.11], [0.21, 10.512, 4.078], [0.297, 3.24, 1.767], [5.451, 2.973, 1.19], [1.708, 2.154, 6.843], [1.473, 7.289, 10.26]], "Si": [[1.108, 0.694, 10.528], [4.078, 2.128, 1.281], [9.56, 4.523, 5.258], [5.333, 3.375, 4.928], [0.445, 7.197, 0.808], [5.956, 4.148, 2.171]], "Ti": [[3.366, 5.989, 7.083], [8.898, 7.721, 9.118], [4.982, 9.94, 1.279], [3.029, 2.424, 8.335], [0.411, 1.543, 2.775], [1.553, 4.285, 0.855], [4.286, 0.705, 4.302], [8.585, 0.092, 10.251], [9.489, 9.383, 4.263], [3.81, 9.873, 6.809]], "Zr": [[6.738, 6.249, 6.125], [0.868, 0.555, 5.99], [10.577, 6.956, 6.62], [2.071, 3.703, 5.448], [5.556, 0.776, 9.123], [5.734, 7.949, 8.959], [7.625, 9.831, 6.7], [7.498, 1.341, 3.233]]}}, "run_times": ["melt and quench on the learned potential PET-MAD-S 1.6 (with VASP's single points, to correct its pressure), 6 runs (97 to 104 atoms): 5,462 to 17,309 s each on 4 vCPUs (AMD EPYC).", "r²SCAN+rVV10 relaxation in VASP, 6 runs (97 to 104 atoms): 534 to 2,721 s each on 16 vCPUs (AMD EPYC).", "r²SCAN response to a field in VASP, 4 runs (97 to 101 atoms): 1,166 to 2,088 s each on 16 vCPUs (AMD EPYC, Intel Xeon).", "r²SCAN+rVV10 force constants in VASP, 4 runs (97 to 101 atoms): 811 to 1,430 s each on 16 vCPUs (AMD EPYC, Intel Xeon).", "r²SCAN+rVV10 elastic constants in VASP, 6 runs (97 to 104 atoms): 1,027 to 1,699 s each on 16 vCPUs (AMD EPYC, Intel Xeon).", "HSE06 levels in VASP, 4 runs (97 to 101 atoms): 154 to 301 s each on 16 vCPUs (AMD EPYC, Intel Xeon).", "r²SCAN optical spectrum in VASP, 4 runs (97 to 101 atoms): 582 to 1,191 s each on 16 vCPUs (AMD EPYC).", "r²SCAN response to a field in VASP (again, by damped steps, as the Born charges had missed their sum rule) (101 atoms): 4,948 s on 16 vCPUs (AMD EPYC)."]}